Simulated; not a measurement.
{"formula": "Pd2OF3", "space_group": "Pm", "property": "Bader charges", "method": {"name": "r²SCAN, with Bader's analysis of the density", "program": "our DFT code", "known_error": "In our tests on over 100 crystals, our DFT code's and VASP's mean charges of an element differed by 0.01 e in the median, and by about 0.3 e at most, in perchlorates, where our DFT code's match a calculation with all the electrons."}, "notes": ["A Bader charge is not an oxidation state: in a salt it's usually smaller, and in an alloy it also counts how the atoms share the space.", "Our own script averages the atoms' charges, and gives any maximum of the density on a bond between two like atoms of a non-metal or metalloid to those atoms.", "Electrons between the atoms, as in an electride, count as an atom's unless the density has a maximum there.", "The remaining notes are on the crystal's structure and ground state.", "Without a U, r²SCAN can turn an insulating oxide or halide with moments into a metal.", "r²SCAN can give a metal moments that are too large, or that the real one lacks, and can choose the wrong order."], "structure": {"cell": {"a": 4.905, "b": 3.14, "c": 5.038, "beta": 95.04}, "sites": [["Pd", "1a", 0, 0, 0], ["Pd", "1b", 0.4685, 0.5, 0.4703], ["O", "1a", 0.2393, 0, 0.3447], ["F", "1a", 0.713, 0, 0.6449], ["F", "1b", 0.2241, 0.5, 0.8239], ["F", "1b", 0.7553, 0.5, 0.1593]], "relaxed_in": "r²SCAN", "starting_structure": "a calculated one from the Open Quantum Materials Database"}, "values": {"mean_charges_e": {"Pd": 1.35, "O": -0.76, "F": -0.65}, "mean_basin_volumes_Å3": {"Pd": 13.6, "O": 12.2, "F": 12.6}}, "ground_state": {"method": "r²SCAN", "program": "our DFT code", "energy_above_hull_meV_per_atom": 72, "magnetic_order": "antiferromagnetic"}, "run_times": {"this_property": ["Our DFT code, r²SCAN single point with Bader charges (12 atoms, 550 k-points, spin-polarised): 47 s on 16 vCPUs (AMD EPYC)."]}}